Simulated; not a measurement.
{"formula": "HfFe6P4", "space_group": "P-6m2", "property": "orbital make-up of the electronic states", "method": {"name": "r²SCAN, with Löwdin's projections of the states", "program": "our DFT code", "known_error": "In our tests on 61 crystals, our DFT code and VASP agreed within 0.05 eV on a centre and 1 point on a share nine times in ten, but another choice of orbitals often changes a share by 10 to 60% of itself, and typically moves a centre by 0.1 eV, or by 0.3 for an early metal's d and 0.7 for a metal's p."}, "notes": ["Our DFT code projects the states on free atoms' orbitals, made orthogonal by Löwdin's method, and our own script averages over energy, so counts and shares are approximate.", "A shell's centre is the mean energy of the middle 80% of its filled states, over all its element's atoms, and its marks are the means around their 10% and 90% points. Its count includes its share of the bonds, so a formally empty shell has one too.", "Energies are from the Fermi level, and states are counted down to −12 eV, or −17 for Hf 5d and P 3p. A shell may have gaps between its marks, so its centre is a mean and needn't be a level. Weight in a distant band can pull a mark far out, and the centre too.", "Densities of states are of both spins, and are converged to about 5%, except beside narrow peaks and in dips. Those at the Fermi level are averaged over about 0.1 eV, so beside a steep edge they take in its tail.", "The rest of the states lies in shells that aren't named, such as most elements' outer s, or in no orbital, as between the atoms. Most metals' empty p shells aren't projected on, so their neighbours' counts and shares take in part of that weight.", "These states are calculated without spin–orbit coupling, which would split Hf 5d.", "The remaining notes are on the crystal's structure and ground state.", "r²SCAN puts the magnetic metals Cr, Fe and Co too low in energy beside many of their compounds, so one that has been made can seem unstable, most of all where that element is among its competing phases.", "r²SCAN can give a metal moments that are too large, or that the real one lacks, and can choose the wrong order."], "caution": "The crystal's structure or ground state is in some doubt; see the notes after the results.", "values": {"filled_shells": {"Hf 5d": {"electrons_per_atom": 3.2, "centre_eV": -3.68, "lower_mark_eV": null, "upper_mark_eV": -0.8}, "Fe 3d": {"electrons_per_atom": 6.9, "centre_eV": -2.45, "lower_mark_eV": -5.2, "upper_mark_eV": -0.7}, "P 3p": {"electrons_per_atom": 3.7, "centre_eV": -5.46, "lower_mark_eV": -7.6, "upper_mark_eV": -2.5}}, "states_at_the_fermi_level_per_eV_per_atom": 0.18, "mean_states_per_eV_per_atom_in_ranges_from_the_fermi_level": {"−1.5 to 0 eV": 0.93, "−0.3 to 0 eV": 0.54, "0 to 0.3 eV": 0.34, "0 to 1.5 eV": 0.65}, "shares_at_the_fermi_level_percent": {"Fe 3d": 81, "P 3p": 7, "Hf 5d": 6, "the rest": 6}, "states_at_the_fermi_level_per_eV_per_atom_of_its_element": {"Hf 5d": 0.12, "Fe 3d": 0.27, "P 3p": 0.035}}, "structure": {"cell": {"a": 6.523, "c": 3.523}, "sites": [["Hf", "1a", 0, 0, 0], ["Fe", "3j", 0.5403, 0.4597, 0], ["Fe", "3k", 0.2016, 0.7984, 0.5], ["P", "1c", "1/3", "2/3", 0], ["P", "3k", 0.8177, 0.1823, 0.5]], "relaxed_in": "r²SCAN", "starting_structure": "a calculated one, made by putting other elements into a structure from the Materials Project or the Crystallography Open Database and relaxing it with the learned potential PET-OMat"}, "ground_state": {"method": "r²SCAN", "program": "our DFT code", "energy_above_hull_meV_per_atom": 40, "magnetic_order": "antiferromagnetic"}, "notes_on_the_results": {"notes": ["Part of Hf 5d lies far down, among the s bands, which pull its lower mark down to −9.7 eV, so that isn't given as a value.", "Within 1.5 eV of the Fermi level the density of states, per eV and atom and averaged over about 0.1 eV, is highest (1.47) at −1.05 eV. It stays above half of that from −2.98 to −0.43 eV, which reaches beyond those 1.5 eV. Within 1.5 eV of the Fermi level it is lowest (0.17) at +0.05 eV.", "The remaining notes are on the crystal's structure and ground state.", "In its magnetic order, a distortion shifts atoms by up to 0.03 Å, which is averaged out in the structure that is given."]}, "run_times": {"this_property": ["Our DFT code, r²SCAN single point with density of states (22 atoms, 245 k-points, 1,440-point k-mesh for the density of states, spin-polarised): 2.2 min on 16 vCPUs (AMD EPYC)."]}}